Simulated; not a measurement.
{"material": "amorphous Ga₀.₉Sc₀.₁O₁.₅ on GaN", "family": "amorphous insulators on GaN and silicon carbide", "design": {"channel": "GaN", "host": "Ga", "guest": "Sc", "share": 0.1, "nitrogen": 0}, "what": "one cell of amorphous Ga₀.₉Sc₀.₁O₁.₅", "formula": "Ga45Sc5O75", "method": "Quenched from the melt with the learned potential PET-MAD, which also gave the vibrations, and relaxed with its cell in r²SCAN (our DFT code). The gap with vibrations is from one snapshot, so its difference from the gap at rest is noisy. A gap is at Γ. It passes over one filled level for every 20 anions, and up to as many empty ones that are spread over fewer than ten atoms. The optical permittivity is from r²SCAN in VASP.", "check_against_measurements": {"summary": "Barriers for holes were compared with 18 photoemission values from three groups, mostly of simple oxides on GaN. A change of insulator within one group's values was 0.63 eV off, against 1.03 eV for predicting no change, but among the metal oxides alone it was hardly better than predicting no change. Barriers for electrons failed the same check (1.6 eV off, no better than no change), and oxynitrides, the interface's own dipole and the other properties are unchecked.", "properties": {"barrier for holes": {"bar": "missed, with an error in a change of 0.63 eV, where 0.5 was allowed and predicting no change gives 1.03", "least_change_taken_as_resolved": "0.65 eV"}}, "failed": {"barrier for electrons": "an error in a change of 1.63 eV, against a bar of 0.50 and 1.60 for predicting no change"}}, "known_limit": "Against 12 measured cases on GaN and SiC, ten of this method's conduction edges were within about 0.8 eV, as often high as low. MgO's was about 3 eV too low, and that of an oxide of Al and Ti 1.5 eV too high. So a change in the barrier for electrons between insulators was no better than predicting none.", "caveats": ["By our own rule, a cell is partly crystallised if its cations' strongest Bragg peak is over half a perfect crystal's. Glassy ones have 0.15 to 0.4 of it, and some lie between.", "The hybrid's gaps of these glasses can miss those of real films by about 2 eV either way. Silica's is 9.9 eV against a measured 8.9 (Afanas'ev and Stesmans, 2000), and MgO's barriers on GaN are 2.3 eV for holes and 0.1 for electrons, against a measured 1.2 and 2.8 (Supardan and colleagues, 2019)."], "quench_ps": 14.7, "partly_crystallised": false, "density_g_cm3": 4.787, "optical_permittivity_zz": 3.357, "gap_ev": {"r2scan": 2.915, "hse06": 4.055, "dielectric_dependent_pbe0": 5.272, "dielectric_dependent_pbe0_with_vibrations": 5.14}, "cations": {"Ga": {"anions_around": 4.444, "median_bond_angstrom": 1.875}, "Sc": {"anions_around": 6.4, "median_bond_angstrom": 2.137}}, "largest_force_left_ev_angstrom": 0.066, "structure_from_learned_potential": {"lattice_angstrom": [[11.703, 0.0, 0.0], [0.0, 11.703, 0.0], [0.0, 0.0, 11.703]], "sites_fractional": [["Ga", 0.2999, 0.4894, 0.0042], ["O", 0.9538, 0.0793, 0.4932], ["O", 0.1101, 0.7985, 0.2683], ["O", 0.1459, 0.6026, 0.8056], ["Ga", 0.2894, 0.5506, 0.7301], ["Ga", 0.1608, 0.9408, 0.3019], ["O", 0.9353, 0.4788, 0.7864], ["Ga", 0.6634, 0.2442, 0.4456], ["Ga", 0.331, 0.8487, 0.7511], ["Ga", 0.8839, 0.8118, 0.7422], ["Ga", 0.0785, 0.9207, 0.8194], ["O", 0.7117, 0.1062, 0.3989], ["O", 0.5045, 0.338, 0.7212], ["O", 0.1049, 0.0679, 0.8595], ["O", 0.3175, 0.674, 0.2333], ["Ga", 0.1559, 0.6633, 0.2034], ["Ga", 0.6281, 0.2421, 0.7225], ["O", 0.6611, 0.9258, 0.9093], ["Ga", 0.9151, 0.6753, 0.5013], ["Ga", 0.9696, 0.1502, 0.8773], ["O", 0.0151, 0.9981, 0.2929], ["Ga", 0.4538, 0.7117, 0.9981], ["O", 0.2907, 0.2458, 0.6016], ["O", 0.0874, 0.2117, 0.675], ["O", 0.6952, 0.273, 0.0899], ["O", 0.7219, 0.5874, 0.2126], ["O", 0.6857, 0.0239, 0.1418], ["Sc", 0.4149, 0.8172, 0.2729], ["O", 0.3842, 0.8208, 0.4602], ["O", 0.5721, 0.7379, 0.6513], ["Sc", 0.234, 0.1376, 0.7485], ["O", 0.3021, 0.9647, 0.2442], ["O", 0.8979, 0.4089, 0.1388], ["Ga", 0.8057, 0.5689, 0.8448], ["O", 0.1677, 0.9562, 0.4607], ["O", 0.7696, 0.8629, 0.3142], ["O", 0.3327, 0.7059, 0.688], ["O", 0.9584, 0.8148, 0.4402], ["O", 0.7628, 0.7031, 0.766], ["Ga", 0.6269, 0.8092, 0.7934], ["Ga", 0.8061, 0.2951, 0.2191], ["O", 0.1153, 0.2765, 0.1942], ["O", 0.4692, 0.8898, 0.8083], ["Ga", 0.9476, 0.1323, 0.3366], ["Ga", 0.6749, 0.6376, 0.033], ["Ga", 0.5652, 0.1815, 0.0762], ["Sc", 0.6742, 0.5155, 0.3698], ["Ga", 0.9412, 0.8407, 0.2759], ["Ga", 0.4474, 0.581, 0.2175], ["Ga", 0.9384, 0.7583, 0.0383], ["O", 0.9229, 0.3325, 0.5907], ["O", 0.8391, 0.6501, 0.9838], ["O", 0.001, 0.2873, 0.9423], ["O", 0.9693, 0.8244, 0.8816], ["O", 0.7099, 0.277, 0.5938], ["O", 0.3109, 0.3138, 0.3449], ["Ga", 0.6676, 0.3551, 0.9545], ["O", 0.4565, 0.8354, 0.0942], ["O", 0.351, 0.4426, 0.1433], ["Ga", 0.1726, 0.704, 0.9225], ["Ga", 0.0218, 0.935, 0.5224], ["O", 0.7393, 0.304, 0.8213], ["O", 0.11, 0.5204, 0.2503], ["O", 0.876, 0.1339, 0.7479], ["O", 0.6936, 0.344, 0.3274], ["Ga", 0.1692, 0.3797, 0.2965], ["Ga", 0.3667, 0.2327, 0.4704], ["O", 0.8738, 0.1488, 0.1922], ["Ga", 0.4002, 0.3038, 0.8433], ["Ga", 0.0319, 0.5653, 0.6842], ["O", 0.5172, 0.2936, 0.9603], ["O", 0.3557, 0.4665, 0.8557], ["O", 0.908, 0.2802, 0.3557], ["O", 0.31, 0.6495, 0.9808], ["Ga", 0.8159, 0.3783, 0.6962], ["O", 0.4747, 0.1981, 0.2112], ["Ga", 0.7605, 0.0276, 0.8185], ["O", 0.918, 0.8951, 0.1184], ["Ga", 0.4958, 0.4205, 0.586], ["Ga", 0.6881, 0.6322, 0.6226], ["O", 0.5102, 0.2949, 0.483], ["Sc", 0.4456, 0.6823, 0.5542], ["Sc", 0.1064, 0.3922, 0.8481], ["O", 0.0091, 0.9228, 0.6775], ["O", 0.7606, 0.6582, 0.4855], ["Ga", 0.0412, 0.3541, 0.0853], ["O", 0.8534, 0.0676, 0.9468], ["Ga", 0.1563, 0.3253, 0.5862], ["Ga", 0.8838, 0.5473, 0.2164], ["O", 0.7271, 0.5038, 0.7052], ["Ga", 0.4172, 0.0653, 0.2797], ["O", 0.6824, 0.7845, 0.1036], ["Ga", 0.4282, 0.3476, 0.2446], ["O", 0.2373, 0.2829, 0.8435], ["O", 0.6231, 0.0988, 0.7751], ["O", 0.2115, 0.8435, 0.8567], ["O", 0.3715, 0.5161, 0.5967], ["Ga", 0.3164, 0.9523, 0.512], ["O", 0.9605, 0.7043, 0.6557], ["O", 0.0024, 0.545, 0.526], ["Ga", 0.595, 0.9135, 0.0562], ["O", 0.0926, 0.7044, 0.054], ["O", 0.1431, 0.454, 0.0029], ["O", 0.7006, 0.5023, 0.9481], ["O", 0.1069, 0.3526, 0.4419], ["Ga", 0.8398, 0.0282, 0.0967], ["O", 0.2868, 0.9746, 0.6648], ["O", 0.8588, 0.5023, 0.3645], ["O", 0.1559, 0.4503, 0.6797], ["Ga", 0.5006, 0.0365, 0.857], ["O", 0.3946, 0.1415, 0.8116], ["O", 0.9247, 0.6949, 0.2023], ["Ga", 0.9539, 0.4073, 0.4476], ["O", 0.507, 0.4672, 0.3058], ["O", 0.7629, 0.9091, 0.7163], ["O", 0.5783, 0.7035, 0.9046], ["O", 0.5054, 0.0521, 0.0153], ["Ga", 0.9452, 0.1745, 0.6153], ["O", 0.3815, 0.0815, 0.435], ["Ga", 0.6874, 0.7417, 0.2539], ["Ga", 0.6799, 0.9934, 0.3023], ["O", 0.5279, 0.9547, 0.2901], ["O", 0.5208, 0.5929, 0.0814], ["O", 0.5801, 0.5392, 0.5247], ["O", 0.5426, 0.6998, 0.3112]]}, "structure_after_r2scan": {"lattice_angstrom": [[11.803, -0.069, 0.029], [-0.069, 11.797, 0.18], [0.029, 0.18, 11.368]], "sites_fractional": [["Ga", 0.2873, 0.4825, 0.0076], ["O", 0.984, 0.0973, 0.4828], ["O", 0.1126, 0.8004, 0.2637], ["O", 0.1469, 0.612, 0.7954], ["Ga", 0.2882, 0.5529, 0.7282], ["Ga", 0.1658, 0.9417, 0.2934], ["O", 0.9375, 0.4784, 0.7902], ["Ga", 0.6592, 0.2415, 0.4498], ["Ga", 0.3311, 0.8466, 0.754], ["Ga", 0.8822, 0.8134, 0.7388], ["Ga", 0.0796, 0.9166, 0.8194], ["O", 0.6881, 0.0996, 0.4145], ["O", 0.5055, 0.3429, 0.7266], ["O", 0.1021, 0.062, 0.8598], ["O", 0.318, 0.6722, 0.2442], ["Ga", 0.1575, 0.6628, 0.2077], ["Ga", 0.6287, 0.2491, 0.7255], ["O", 0.6589, 0.9239, 0.9063], ["Ga", 0.9171, 0.6811, 0.496], ["Ga", 0.9678, 0.1429, 0.8697], ["O", 0.0312, 0.0121, 0.2767], ["Ga", 0.4457, 0.7056, 0.0], ["O", 0.2856, 0.2429, 0.6048], ["O", 0.0844, 0.2275, 0.6915], ["O", 0.6967, 0.2696, 0.0912], ["O", 0.7129, 0.5889, 0.2136], ["O", 0.6887, 0.0259, 0.1431], ["Sc", 0.4109, 0.8216, 0.2717], ["O", 0.384, 0.8233, 0.462], ["O", 0.578, 0.739, 0.6467], ["Sc", 0.235, 0.1364, 0.7543], ["O", 0.3084, 0.9679, 0.2407], ["O", 0.8923, 0.4112, 0.1325], ["Ga", 0.8083, 0.5691, 0.85], ["O", 0.1722, 0.9504, 0.4567], ["O", 0.7684, 0.8651, 0.3192], ["O", 0.3412, 0.7064, 0.6907], ["O", 0.9593, 0.8267, 0.4395], ["O", 0.7617, 0.7054, 0.7737], ["Ga", 0.6263, 0.8085, 0.7921], ["Ga", 0.8055, 0.2927, 0.22], ["O", 0.0983, 0.2684, 0.2069], ["O", 0.4704, 0.8916, 0.8014], ["Ga", 0.9928, 0.1611, 0.3043], ["Ga", 0.6656, 0.6368, 0.0384], ["Ga", 0.5704, 0.1753, 0.0783], ["Sc", 0.6781, 0.5048, 0.3725], ["Ga", 0.9446, 0.8451, 0.2747], ["Ga", 0.4529, 0.591, 0.2373], ["Ga", 0.9364, 0.7582, 0.0414], ["O", 0.9255, 0.3402, 0.5868], ["O", 0.8387, 0.643, 0.9981], ["O", 0.9978, 0.2745, 0.9424], ["O", 0.9677, 0.8205, 0.8823], ["O", 0.71, 0.2897, 0.5934], ["O", 0.3117, 0.3003, 0.3452], ["Ga", 0.6652, 0.358, 0.9573], ["O", 0.4535, 0.8307, 0.0915], ["O", 0.3203, 0.4172, 0.1506], ["Ga", 0.1682, 0.6992, 0.9227], ["Ga", 0.0258, 0.9479, 0.5174], ["O", 0.7405, 0.3067, 0.8253], ["O", 0.1143, 0.5175, 0.2476], ["O", 0.8744, 0.1349, 0.7366], ["O", 0.6907, 0.3395, 0.3251], ["Ga", 0.1838, 0.3807, 0.2839], ["Ga", 0.3696, 0.2263, 0.4763], ["O", 0.8823, 0.1562, 0.1806], ["Ga", 0.3998, 0.3025, 0.8491], ["Ga", 0.0327, 0.567, 0.6822], ["O", 0.517, 0.293, 0.9658], ["O", 0.3494, 0.4644, 0.8578], ["O", 0.9085, 0.2818, 0.3536], ["O", 0.3017, 0.6427, 0.9875], ["Ga", 0.8205, 0.3818, 0.6966], ["O", 0.4795, 0.1975, 0.2135], ["Ga", 0.7586, 0.0268, 0.8091], ["O", 0.9171, 0.8969, 0.1178], ["Ga", 0.4936, 0.423, 0.585], ["Ga", 0.692, 0.6349, 0.6205], ["O", 0.5087, 0.2941, 0.4891], ["Sc", 0.4509, 0.6847, 0.5502], ["Sc", 0.1051, 0.3733, 0.8413], ["O", 0.0081, 0.9212, 0.6756], ["O", 0.7637, 0.6613, 0.4761], ["Ga", 0.0294, 0.3476, 0.0839], ["O", 0.8516, 0.0594, 0.9401], ["Ga", 0.1592, 0.33, 0.5838], ["Ga", 0.873, 0.5512, 0.203], ["O", 0.7371, 0.5088, 0.7046], ["Ga", 0.4235, 0.0642, 0.2834], ["O", 0.6762, 0.7824, 0.1096], ["Ga", 0.4284, 0.3442, 0.2422], ["O", 0.2411, 0.2753, 0.8556], ["O", 0.6239, 0.1025, 0.7709], ["O", 0.211, 0.841, 0.8614], ["O", 0.3726, 0.5193, 0.5925], ["Ga", 0.3159, 0.9502, 0.5149], ["O", 0.9531, 0.702, 0.6552], ["O", 0.0059, 0.5527, 0.5174], ["Ga", 0.5946, 0.9118, 0.0586], ["O", 0.0868, 0.6986, 0.0563], ["O", 0.1328, 0.4438, 0.9988], ["O", 0.6937, 0.5055, 0.9506], ["O", 0.1113, 0.3571, 0.4355], ["Ga", 0.8411, 0.0313, 0.0975], ["O", 0.2817, 0.9745, 0.6695], ["O", 0.8549, 0.4987, 0.3581], ["O", 0.1581, 0.4524, 0.6778], ["Ga", 0.5013, 0.0353, 0.853], ["O", 0.3964, 0.1416, 0.8113], ["O", 0.9196, 0.6975, 0.2121], ["Ga", 0.9604, 0.4129, 0.4375], ["O", 0.5034, 0.4618, 0.3082], ["O", 0.7626, 0.9092, 0.7083], ["O", 0.5717, 0.7019, 0.9066], ["O", 0.5082, 0.049, 0.0163], ["Ga", 0.9519, 0.1844, 0.6062], ["O", 0.3881, 0.0779, 0.4419], ["Ga", 0.6885, 0.7417, 0.267], ["Ga", 0.6794, 0.9924, 0.3099], ["O", 0.5293, 0.9515, 0.2859], ["O", 0.5099, 0.5872, 0.0889], ["O", 0.5843, 0.5393, 0.5252], ["O", 0.539, 0.7022, 0.3237]]}, "run_times": ["r²SCAN and HSE06 on the channel's crystal in our DFT code (4 atoms): 11 s on 16 vCPUs (Intel Xeon).", "melt, quench and vibrations of the glass with PET-MAD, 6 runs (125 atoms): 2,678 to 3,683 s each on 4 vCPUs (AMD EPYC).", "r²SCAN relaxation of the glass in our DFT code, 6 runs (125 atoms): 161 to 437 s each on 16 vCPUs (AMD EPYC, Intel Xeon).", "levels of the glass in our DFT code, once with HSE06 and twice with dielectric-dependent PBE0, 6 runs (125 atoms): 468 to 979 s each on 16 vCPUs (AMD EPYC, Intel Xeon).", "melt and quench of the insulator on the channel with PET-MAD, 10 runs (302 atoms): 877 to 12,246 s each on 16 vCPUs (AMD EPYC, Intel Xeon).", "r²SCAN relaxation of the stack in our DFT code, 10 runs (392 atoms): 328 to 1,201 s each on 16 vCPUs (AMD EPYC, Intel Xeon)."]}